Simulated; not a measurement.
{"formula": "TaNSe", "space_group": "R-3m", "property": "electric field gradients and quadrupole couplings", "method": {"name": "r²SCAN+rVV10", "program": "dft", "known_error": "In our tests on 74 crystals, 83 quadrupole couplings of various elements lay typically 10% from the measured ones, and within 25% four times in five, though small ones can be far off."}, "notes": ["The gradients are for atoms at rest. Vzz is the tensor's principal value of largest size. A coupling is the size of eQVzz/h, for the isotope's tabulated quadrupole moment Q (Stone, IAEA, INDC(NDS)-0833, 2021).", "Spin–orbit coupling is left out, which can move the gradients at and beside Ta. In our tests it moved some heavy elements' by next to nothing, and Bi's in Bi₂Se₃ by over half.", "The remaining notes are on the crystal's structure and ground state.", "With spin–orbit coupling a gap in r²SCAN+rVV10 is usually too narrow, so it needn't be nearer the real one than the gap without."], "caution": "The crystal's structure or ground state is in some doubt; see the notes after the results.", "values": {"sites": {"Ta": {"Vzz_1e21_V_per_m2": -4.91, "asymmetry": 0.0, "isotope": "181Ta", "quadrupole_coupling_size_MHz": 377, "highest_NQR_line_MHz": 80.7}, "N": {"Vzz_1e21_V_per_m2": -1.01, "asymmetry": 0.0, "Vzz_axis": "along c (towards a neighbouring Ta)", "isotope": "14N", "quadrupole_coupling_size_MHz": 0.498, "highest_NQR_line_MHz": 0.373}, "Se": {"Vzz_1e21_V_per_m2": -4.21, "asymmetry": 0.0}}}, "structure": {"cell": {"a": 3.47, "c": 28.501}, "sites": [["Ta", "6c", 0, 0, 0.1189], ["N", "6c", 0, 0, 0.1945], ["Se", "6c", 0, 0, 0.3905]], "relaxed_in": "r²SCAN+rVV10", "starting_structure": "a calculated one from the Alexandria database"}, "ground_state": {"method": "r²SCAN+rVV10", "program": "dft", "energy_above_hull_meV_per_atom": 0, "magnetic_order": "none"}, "notes_on_the_results": {"notes": ["By Löwdin's projections, N's p orbital along the axis of Vzz holds 1.42 electrons, and the two across it 1.41 each on average. These counts move charge from anions to cations, so they compare only between sites with like neighbours, and to about 0.03 electron. In our tests an imbalance of under 0.2 electron followed the gradient poorly.", "The remaining notes are on the crystal's structure and ground state.", "The crystal's relaxation moved far from the starting structure.", "In r²SCAN+rVV10, a gap as narrow as this crystal's is often half the real one, or less.", "Spin–orbit coupling takes the ground state's density of states at the Fermi level from 0.00 to 0.05 per eV per atom."]}, "run_times": {"this_property": ["r²SCAN+rVV10 single point with electric field gradients (6 atoms, 432 k-points): 9 s on 4 vCPUs (AMD EPYC).", "r²SCAN+rVV10 single point (6 atoms, 432 k-points): 10 s on 4 vCPUs (AMD EPYC).", "Together these used 76 vCPU-seconds."]}}